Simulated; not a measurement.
{"formula": "Ba3Cu4P4", "space_group": "P-3m1", "property": "optical response and colour of a metal", "method": {"name": "r²SCAN", "program": "dft", "known_error": "In our tests on 21 metals, its reflectance near 633 nm missed the measured one by 4 percentage points in the median, but by 19 to 28 in copper, TiN and AuAl₂, and in an earlier test by 38 in VN."}, "notes": ["The spectrum is that of independent particles, without local fields or spin–orbit coupling. The free electrons' damping isn't calculated, but taken as 0.1 eV. The transitions between bands are smeared by 0.1 eV, and their lifetimes, which would smooth peaks and dips, are left out.", "A reflectance is a flat surface's at normal incidence, and the colour is that of its mirror reflection in daylight. They and ε are means over polarisations. The film is free-standing and has that mean ε, and the sunlight is AM1.5G. The sphere is far smaller than the wavelength, and a value for a range is a mean over photon energy. The dip is the lowest clear local minimum from 390 to 750 nm, and its place is only rough.", "r²SCAN puts the filled d bands of Cu too high, so any transitions from them begin too low, in a true metal by some tenths of an eV.", "The lowest plasmon is taken as the first energy at which ε₁ rises through zero with an ε₂ under 2, or under 5 if that zero is sharp. The strongest peak of energy loss can lie far higher. Over 8 eV ε₁ often grazes zero, so the plasmon can be many eV wide, and another zero could have counted. Its energy hasn't been tested against measurement."], "values": {"unscreened_plasma_energy_of_free_electrons_eV": 2.51, "least_unscreened_plasma_energy_over_polarisations_eV": 0.23, "polarisation_of_plasmon_and_onset": "across c", "lowest_plasmon_eV": 12.04, "interband_onset_eV": null, "reflectance_percent": {"450 nm": 33, "550 nm": 29, "633 nm": 31, "650 nm": 30}, "permittivity_at_633_nm": {"ε1": 4.8, "ε2": 7.1}, "dip_in_reflectance": {"wavelength_nm": 530, "reflectance_percent": 27}, "interband_ε2": {"0.5 eV": 25, "0.75 eV": 7.4, "1 eV": 8.3, "1.25 eV": 8.9, "1.5 eV": 14, "2 eV": 7.6, "3 eV": 6.9, "5 eV": 8.0}, "colour_CIELAB": {"L*": 62, "a*": 6, "b*": -2, "C*": 7}, "sunlight_absorbed_by_an_opaque_piece_percent": 62, "daylight_through_a_10_nm_film_percent": 50, "width_of_hyperbolic_range_eV": 0.2, "absorption_of_a_small_sphere_in_water_um2_per_um3": {"400 to 700 nm": 16, "700 to 1350 nm": 9.0}, "mean_interband_ε2_from_800_to_2500_nm": 11}, "structure": {"cell": {"a": 4.085, "c": 16.678}, "sites": [["Ba", "1a", 0, 0, 0], ["Ba", "2c", 0, 0, 0.2869], ["Cu", "2d", "1/3", "2/3", 0.1424], ["Cu", "2d", "1/3", "2/3", 0.5508], ["P", "2d", "1/3", "2/3", 0.4142], ["P", "2d", "1/3", "2/3", 0.8597]], "relaxed_in": "r²SCAN", "starting_structure": "a calculated one from the Open Quantum Materials Database"}, "ground_state": {"method": "r²SCAN", "program": "dft", "energy_above_hull_meV_per_atom": 78, "magnetic_order": "none"}, "notes_on_the_results": {"notes": ["The free electrons' plasma energy is 2.51 eV (3.1 across c and 0.2 along c). The plasmon is given for light polarised across c, where the crystal conducts best. That polarisation's ε₁ first rises through zero at 1.07 eV, but with an ε₂ of 7.9 that is too damped to count as a plasmon. The lowest zero that is sharp, or has little loss, is the plasmon at 12.04 eV.", "Up to 8 eV, the mean ε₂ of the transitions between bands has local peaks of 26 at 0.4 eV, 15 at 1.6 eV, 8.0 at 2.7 eV and 8.4 at 4.7 eV. For light polarised across c, the ε₂ of the transitions between bands is already over 1 at 0.3 eV, the lowest energy that is looked at, so no onset is given. A clear window, in which it stays under 1 just above the plasmon, is looked for only where the plasmon lies under 5 eV.", "At 633 nm, depending on the polarisation, it reflects 28% across c and 38% along c, a contrast of 9 points by the unrounded values.", "Between 0.5 and 5 eV, a small sphere of it in water absorbs with its most prominent peak at 2.21 eV, where its cross-section for each volume is 18 μm² per μm³ and ε is 2.0 + 5.7i for the polarisation that absorbs most. By 5 eV that cross-section has risen further, to 45. The sphere's plasmon needs ε₁ near −3.5 and a small ε₂.", "From 0.59 eV to 0.79 eV the crystal is hyperbolic: ε₁ is negative for one polarisation and positive for another, and in both larger in size than ε₂. The loss matters least at 0.68 eV, where ε is −20 + 15i across c and 18 + 3.5i along c. Its lower end is set by the negative ε₁, and just beyond it ε is −29 + 30i across c. Its upper end is set by the negative ε₁, and just beyond it ε is −9.4 + 9.8i across c."]}, "run_times": {"this_property": ["r²SCAN single point with independent-particle optics (11 atoms, 324 k-points, 148 bands, k·p interpolation between the k-points): 57 s on 4 vCPUs (AMD EPYC)."]}}